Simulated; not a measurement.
{"formula": "Sn3GeO5", "space_group": "P2_1", "property": "infrared spectrum", "method": {"name": "r²SCAN, from the harmonic vibrations at Γ and the Born charges", "program": "dft", "known_error": "In our tests of r²SCAN on 200 measured infrared and Raman lines of 41 crystals, half of the frequencies were within 1.6% and nine in ten within 7%, soft ones worst, but no intensity was compared with a measurement."}, "notes": ["By symmetry, the optical modes are 26A + 25B, seen in both Raman and infrared spectra.", "Only a few kinds of bond are examined in naming a mode's motion, so it may also stretch others.", "The lines are at their harmonic, transverse frequencies. Stability away from Γ wasn't calculated. Intensities are areas, averaged over directions and for a mole of the formula as it's written. A relative one has the largest as 100. Brackets give the direction of the field that is absorbed. Only the main shares of the kinetic energy are given.", "The values leave out spin–orbit coupling.", "The remaining notes are on the crystal's structure and ground state.", "The gap in r²SCAN is typically 20 to 30% too narrow, by our tests."], "caution": "Some of these results are doubtful; see the notes after them.", "values": {"infrared_active_lines": 51, "strongest_line_cm-1": 518, "its_intensity_km_per_mol": 928, "total_intensity_km_per_mol": 7778, "highest_polar_longitudinal_frequency_cm-1": 760, "lines": [{"frequency_cm-1": 33, "symmetry": "B (⊥ b)", "relative_intensity": 10, "raman_active": true, "kinetic_energy": "Sn 86%"}, {"frequency_cm-1": 42, "symmetry": "A (∥ b)", "relative_intensity": 0, "raman_active": true, "kinetic_energy": "Sn 90%"}, {"frequency_cm-1": 52, "symmetry": "A (∥ b)", "relative_intensity": 0, "raman_active": true, "kinetic_energy": "Sn 77%"}, {"frequency_cm-1": 63, "symmetry": "A (∥ b)", "relative_intensity": 0, "raman_active": true, "kinetic_energy": "Sn 92%"}, {"frequency_cm-1": 74, "symmetry": "B (⊥ b)", "relative_intensity": 4, "raman_active": true, "kinetic_energy": "Sn 74%, O 19%"}, {"frequency_cm-1": 76, "symmetry": "A (∥ b)", "relative_intensity": 0, "raman_active": true, "kinetic_energy": "Sn 58%, O 38%"}, {"frequency_cm-1": 83, "symmetry": "B (⊥ b)", "relative_intensity": 0, "raman_active": true, "kinetic_energy": "Sn 68%, O 27%"}, {"frequency_cm-1": 87, "symmetry": "B (⊥ b)", "relative_intensity": 14, "raman_active": true, "kinetic_energy": "Sn 79%, O 17%"}, {"frequency_cm-1": 96, "symmetry": "A (∥ b)", "relative_intensity": 0, "raman_active": true, "kinetic_energy": "Sn 51%, O 30%, Ge 19%"}, {"frequency_cm-1": 103, "symmetry": "A (∥ b)", "relative_intensity": 1, "raman_active": true, "kinetic_energy": "Sn 61%, O 24%, Ge 15%"}, {"frequency_cm-1": 109, "symmetry": "B (⊥ b)", "relative_intensity": 2, "raman_active": true, "kinetic_energy": "Sn 82%"}, {"frequency_cm-1": 117, "symmetry": "A (∥ b)", "relative_intensity": 0, "raman_active": true, "kinetic_energy": "Sn 84%"}, {"frequency_cm-1": 120, "symmetry": "B (⊥ b)", "relative_intensity": 5, "raman_active": true, "kinetic_energy": "O 45%, Ge 32%, Sn 23%"}, {"frequency_cm-1": 134, "symmetry": "A (∥ b)", "relative_intensity": 0, "raman_active": true, "kinetic_energy": "Sn 53%, O 44%"}, {"frequency_cm-1": 137, "symmetry": "B (⊥ b)", "relative_intensity": 35, "raman_active": true, "kinetic_energy": "Sn 52%, O 42%"}, {"frequency_cm-1": 159, "symmetry": "A (∥ b)", "relative_intensity": 6, "raman_active": true, "kinetic_energy": "Sn 63%, O 30%"}, {"frequency_cm-1": 160, "symmetry": "B (⊥ b)", "relative_intensity": 9, "raman_active": true, "kinetic_energy": "Sn 66%, O 27%"}, {"frequency_cm-1": 178, "symmetry": "A (∥ b)", "relative_intensity": 0, "raman_active": true, "kinetic_energy": "O 38%, Sn 35%, Ge 27%"}, {"frequency_cm-1": 179, "symmetry": "B (⊥ b)", "relative_intensity": 6, "raman_active": true, "kinetic_energy": "Sn 42%, O 42%, Ge 15%"}, {"frequency_cm-1": 188, "symmetry": "A (∥ b)", "relative_intensity": 0, "raman_active": true, "kinetic_energy": "Sn 61%, Ge 19%, O 19%"}, {"frequency_cm-1": 194, "symmetry": "B (⊥ b)", "relative_intensity": 3, "raman_active": true, "kinetic_energy": "Sn 83%"}, {"frequency_cm-1": 200, "symmetry": "B (⊥ b)", "relative_intensity": 8, "raman_active": true, "kinetic_energy": "O 72%, Sn 19%"}, {"frequency_cm-1": 208, "symmetry": "A (∥ b)", "relative_intensity": 1, "raman_active": true, "kinetic_energy": "O 65%, Sn 18%, Ge 17%"}, {"frequency_cm-1": 226, "symmetry": "B (⊥ b)", "relative_intensity": 19, "raman_active": true, "kinetic_energy": "Ge 34%, O 33%, Sn 33%"}, {"frequency_cm-1": 227, "symmetry": "A (∥ b)", "relative_intensity": 6, "raman_active": true, "kinetic_energy": "O 40%, Sn 36%, Ge 24%"}, {"frequency_cm-1": 242, "symmetry": "B (⊥ b)", "relative_intensity": 4, "raman_active": true, "kinetic_energy": "O 71%, Ge 15%"}, {"frequency_cm-1": 248, "symmetry": "A (∥ b)", "relative_intensity": 20, "raman_active": true, "kinetic_energy": "O 87%"}, {"frequency_cm-1": 263, "symmetry": "B (⊥ b)", "relative_intensity": 6, "raman_active": true, "kinetic_energy": "O 80%"}, {"frequency_cm-1": 269, "symmetry": "A (∥ b)", "relative_intensity": 10, "raman_active": true, "kinetic_energy": "O 73%, Ge 17%", "motion": "stretches Sn–O"}, {"frequency_cm-1": 282, "symmetry": "A (∥ b)", "relative_intensity": 6, "raman_active": true, "kinetic_energy": "O 87%", "motion": "bends GeO₄ groups"}, {"frequency_cm-1": 317, "symmetry": "A (∥ b)", "relative_intensity": 3, "raman_active": true, "kinetic_energy": "O 83%", "motion": "bends GeO₄ groups"}, {"frequency_cm-1": 323, "symmetry": "B (⊥ b)", "relative_intensity": 28, "raman_active": true, "kinetic_energy": "O 85%", "motion": "bends GeO₄ groups"}, {"frequency_cm-1": 334, "symmetry": "B (⊥ b)", "relative_intensity": 25, "raman_active": true, "kinetic_energy": "O 80%, Ge 17%", "motion": "bends GeO₄ groups"}, {"frequency_cm-1": 366, "symmetry": "B (⊥ b)", "relative_intensity": 89, "raman_active": true, "kinetic_energy": "O 74%, Ge 23%", "motion": "bends GeO₄ groups"}, {"frequency_cm-1": 369, "symmetry": "A (∥ b)", "relative_intensity": 31, "raman_active": true, "kinetic_energy": "O 72%, Ge 21%", "motion": "bends GeO₄ groups"}, {"frequency_cm-1": 396, "symmetry": "A (∥ b)", "relative_intensity": 0, "raman_active": true, "kinetic_energy": "O 89%", "motion": "bends GeO₄ groups"}, {"frequency_cm-1": 397, "symmetry": "B (⊥ b)", "relative_intensity": 32, "raman_active": true, "kinetic_energy": "O 92%", "motion": "bends GeO₄ groups"}, {"frequency_cm-1": 398, "symmetry": "A (∥ b)", "relative_intensity": 38, "raman_active": true, "kinetic_energy": "O 84%", "motion": "bends GeO₄ groups"}, {"frequency_cm-1": 427, "symmetry": "B (⊥ b)", "relative_intensity": 33, "raman_active": true, "kinetic_energy": "O 91%", "motion": "bends GeO₄ groups"}, {"frequency_cm-1": 458, "symmetry": "A (∥ b)", "relative_intensity": 4, "raman_active": true, "kinetic_energy": "O 92%", "motion": "stretches Sn–O"}, {"frequency_cm-1": 462, "symmetry": "B (⊥ b)", "relative_intensity": 27, "raman_active": true, "kinetic_energy": "O 95%", "motion": "stretches Sn–O"}, {"frequency_cm-1": 518, "symmetry": "A (∥ b)", "relative_intensity": 100, "raman_active": true, "kinetic_energy": "O 94%", "motion": "stretches Sn–O"}, {"frequency_cm-1": 573, "symmetry": "B (⊥ b)", "relative_intensity": 33, "raman_active": true, "kinetic_energy": "O 94%", "motion": "stretches Sn–O"}, {"frequency_cm-1": 642, "symmetry": "A (∥ b)", "relative_intensity": 3, "raman_active": true, "kinetic_energy": "O 85%", "motion": "stretches Ge–O antisymmetrically"}, {"frequency_cm-1": 645, "symmetry": "B (⊥ b)", "relative_intensity": 92, "raman_active": true, "kinetic_energy": "O 86%", "motion": "stretches Ge–O antisymmetrically"}, {"frequency_cm-1": 688, "symmetry": "A (∥ b)", "relative_intensity": 31, "raman_active": true, "kinetic_energy": "O 84%, Ge 16%", "motion": "stretches Ge–O antisymmetrically"}, {"frequency_cm-1": 688, "symmetry": "B (⊥ b)", "relative_intensity": 63, "raman_active": true, "kinetic_energy": "O 84%, Ge 15%", "motion": "stretches Ge–O antisymmetrically"}, {"frequency_cm-1": 693, "symmetry": "A (∥ b)", "relative_intensity": 19, "raman_active": true, "kinetic_energy": "O 86%", "motion": "stretches Ge–O antisymmetrically"}, {"frequency_cm-1": 720, "symmetry": "B (⊥ b)", "relative_intensity": 3, "raman_active": true, "kinetic_energy": "O 79%, Ge 20%", "motion": "stretches Ge–O antisymmetrically"}, {"frequency_cm-1": 750, "symmetry": "A (∥ b)", "relative_intensity": 4, "raman_active": true, "kinetic_energy": "O 99%", "motion": "stretches Ge–O symmetrically"}, {"frequency_cm-1": 757, "symmetry": "B (⊥ b)", "relative_intensity": 3, "raman_active": true, "kinetic_energy": "O 99%", "motion": "stretches Ge–O symmetrically"}]}, "structure": {"cell": {"a": 5.392, "b": 10.031, "c": 5.498, "beta": 93.49}, "sites": [["Sn", "2a", 0.0002, 0, 0.0042], ["Sn", "2a", 0.0592, 0.7475, 0.5074], ["Sn", "2a", 0.4724, 0.2474, 0.0554], ["Ge", "2a", 0.4535, 0.0237, 0.5594], ["O", "2a", 0.1711, 0.6674, 0.8574], ["O", "2a", 0.2388, 0.5762, 0.3614], ["O", "2a", 0.2818, 0.0888, 0.799], ["O", "2a", 0.3212, 0.094, 0.2869], ["O", "2a", 0.4235, 0.8492, 0.5583]], "relaxed_in": "r²SCAN", "starting_structure": "a calculated one from the Open Quantum Materials Database"}, "ground_state": {"method": "r²SCAN", "program": "dft", "energy_above_hull_meV_per_atom": 90, "magnetic_order": "none"}, "notes_on_the_results": {"notes": ["The second strongest line, at 645 cm⁻¹, is 92% as strong as the strongest, so a small error could make them change places.", "The Born charges, as means over directions and each element's atoms, are 3.00 for Sn, 3.69 for Ge and −2.54 for O. A line's dipole needn't follow from the mean Born charges, since their principal values run from 2.31 to 3.87 for Sn and from −4.06 to −1.12 for O."]}, "run_times": {"this_property": ["r²SCAN DFPT Γ-point phonons, permittivity and Born charges with their ground state (18 atoms, 60 k-points, further k-points of its own for the field's response): 5.7 min on 4 vCPUs (AMD EPYC).", "r²SCAN DFPT Γ-point phonons with their ground state (18 atoms, 192 k-points): 3.7 min on 16 vCPUs (Intel Xeon).", "Together these used 81 vCPU-minutes."]}}